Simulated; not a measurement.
{"formula": "BaGa2Si2O8", "space_group": "C2/c", "property": "point defect", "of": {"defect": "N on O's site", "site": ["O", "8f", 0.1425, 0.1187, 0.7341]}, "method": {"name": "DD-RSH-CAM supercell at one k-point, with the atoms held where r²SCAN left them after a search in PBEsol, and corrected for its size", "program": "VASP 6.6.1, with our DFT code for the band gap and the permittivities, and pydefect 0.10.1 for the correction", "known_error": "Four deep acceptors' levels were 0.4 to 1.2 eV deeper than measured."}, "notes": ["Each charge's spin was chosen at a k-point that splits degenerate levels, and in PBEsol unless another came close there, so a higher one may be the true one. Only the nearest neighbours are listed, so longer bonds may be left out.", "In our tests on nine oxides of Zn, Cd or main-group metals, DD-RSH-CAM's gap was always wider than the measured one, by 0.7 eV on average. So this gap may be too wide, and levels may lie nearer one edge or both than is given.", "The remaining notes are on the crystal's structure and ground state.", "A real form can lie above another if it is made at high pressure or temperature. DFT can also misrank two forms, as r²SCAN puts rutile above anatase, and hcp Co above bcc.", "The gap in r²SCAN is typically 20 to 30% too narrow, by our tests."], "caution": "Some of these results are doubtful; see the notes after them.", "values": {"host_band_gap_eV": 8.6, "stable_charges": [1, 0, -1], "transition_levels": [{"charges": "+1/0", "above_valence_band_eV": 3.37, "below_conduction_band_eV": 5.23}, {"charges": "0/-1", "above_valence_band_eV": 5.33, "below_conduction_band_eV": 3.27}]}, "structure": {"cell": {"a": 13.497, "b": 13.243, "c": 8.75, "beta": 100.86}, "sites": [["Ba", "8f", 0.1861, 0.2499, 0.2157], ["Ga", "8f", 0.0762, 0.1239, 0.534], ["Ga", "8f", 0.1301, 0.434, 0.886], ["Si", "8f", 0.0766, 0.3621, 0.5204], ["Si", "8f", 0.1444, 0.0706, 0.9046], ["O", "8f", 0.0447, 0.3676, 0.9917], ["O", "8f", 0.0604, 0.1172, 0.9967], ["O", "8f", 0.1072, 0.2496, 0.4689], ["O", "8f", 0.1159, 0.4308, 0.3894], ["O", "8f", 0.1353, 0.051, 0.3984], ["O", "8f", 0.1376, 0.3838, 0.6951], ["O", "8f", 0.1425, 0.1187, 0.7341], ["O", "8f", 0.2499, 0.1159, 0.0043]], "relaxed_in": "r²SCAN", "starting_structure": "a measured one from the Crystallography Open Database"}, "ground_state": {"method": "r²SCAN", "program": "our DFT code", "energy_above_hull_meV_per_atom": 10, "magnetic_order": "none"}, "notes_on_the_results": {"notes": ["Charges from +1 to −1 were calculated, in a supercell of 104 atoms whose images lie 12.0 Å apart. There, at one mean-value k-point, away from Γ, VASP relaxed twelve defect structures with PBEsol, and then, with r²SCAN, the best at each charge that the defect held. A relaxation stops, often at its first step in the second functional, once it is predicted to gain under 4 meV more in the first or 8 meV in the second, and that gain is counted. One that runs out of steps may have up to 50 meV left. The size correction (after Kumagai and Oba) uses a static permittivity of 6.3 to 9.7 by axis. Of three sites it is on the one that is lowest at a charge of −1, by 0.01 and 0.09 eV in PBEsol. Its other charges were started only there, and on another site its levels may differ. Of the eight sites that O has, only three were calculated.", "VASP then ran DD-RSH-CAM on three of the defect's structures and on the perfect cell, with the atoms held. Those are the states that were stable in r²SCAN or might become so, and the hybrid hasn't tested any other charge. The valence-band top is the perfect cell's highest level, moved by r²SCAN's step from its k-point to the true top, and the gap of 8.6 eV is DD-RSH-CAM's by our DFT code. DD-RSH-CAM's share of exact exchange falls from 100% at short range to 37% at long range, which is the inverse of the crystal's electronic permittivity, and is half way between at 0.4 Å.", "As the Fermi level rises through the gap, the defect's charge goes from +1 to 0, then −1. (+1/0) lies 3.37 eV above the valence-band top and 5.23 eV below the conduction-band bottom. (0/−1) lies 5.33 eV above the valence-band top and 3.27 eV below the conduction-band bottom.", "Counting from the valence-band top, the study from r²SCAN's energies, in HSE06's gap of 6.0 eV, has (+1/0) at 1.43 eV; (0/−1) at 3.16 eV. That puts (+1/0) 4.57 eV and (0/−1) 2.84 eV below HSE06's conduction-band bottom.", "At a charge of −1, it has 1 Si at 1.64 Å and 1 Ga at 1.79 Å, where O had 1 Si at 1.62 Å and 1 Ga at 1.81 Å. At a charge of 0, with one unpaired electron and 88% of the atoms' spin on one N, it has 1 Si at 1.72 Å and 1 Ga at 1.86 Å, where O had 1 Si at 1.62 Å and 1 Ga at 1.81 Å. At a charge of +1, with two unpaired electrons and 86% of the atoms' spin on one N, it has 1 Si at 1.77 Å and 1 Ga at 1.94 Å, where O had 1 Si at 1.62 Å and 1 Ga at 1.81 Å, and lies 0.4 Å off the site.", "At a charge of +1, DD-RSH-CAM leaves a force of 1.3 eV/Å, net of any in the perfect cell, on an atom, so that state might gain up to some tenths of an eV by relaxing.", "The remaining notes are on the crystal's structure and ground state.", "The crystal lies 10 meV per atom above another structure of this formula, one built by analogy with a form of BaAl₂Si₂O₈, in space group P2_1/c."]}, "run_times": {"this_property": ["Our DFT code, r²SCAN DFPT permittivity and Born charges with their ground state (52 atoms, 18 k-points, further k-points of its own for the field's response): 41 s on 16 vCPUs (AMD EPYC).", "Our DFT code, RPA@r²SCAN dielectric matrix at one q-point with its ground state (52 atoms, 1 k-point, 3,204 empty bands, 100 eV screening cutoff): 2.9 min on 16 vCPUs (AMD EPYC).", "Our DFT code, DD-RSH-CAM single point (52 atoms, 8 k-points): 3.6 min on 32 vCPUs (AMD EPYC).", "Our DFT code, r²SCAN single point (52 atoms, 18 k-points): 15 s on 16 vCPUs (AMD EPYC).", "Our DFT code, HSE06 single point (52 atoms, 8 k-points): 4.4 min on 32 vCPUs (AMD EPYC).", "Our DFT code, r²SCAN single point with band energies (52 atoms, 30 k-points, bands at 4 k-points): 23 s on 16 vCPUs (AMD EPYC).", "Our DFT code, r²SCAN DFPT Γ-point phonons, permittivity and Born charges with their ground state (52 atoms, 18 k-points, further k-points of its own for the field's response): 5.2 min on 16 vCPUs (Intel Xeon).", "pydefect, finite-size charge corrections, 13 runs: 2 to 3 s each on 4 vCPUs, summing to 27 s.", "Its runs, timed or not, include those on the perfect crystal, and the semilocal search for the defect's structures."]}}